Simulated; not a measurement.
{"molecule": "YH2(NH2)", "what": "The cross section and rate for the ionisation of amidodihydridoyttrium by electrons, with its polarisability, in the gas", "formula": "H4NY", "ligands": {"NH2": "amido"}, "about": "Each species is calculated as one molecule in vacuum, in its lowest form found. Molecules are chosen to fill series, and some have never been made.", "series": ["The ions of MH2(NH2), in the gas", "The ions of Y(NH2)X2, in the gas", "The ions of YH2X, in the gas", "The ions of YH₃₋ₙ(NH2)ₙ, in the gas"], "method": {"structure": "The lowest form found of the neutral, a singlet, from starts that the learned potential OrbMol-v2 proposed. It was relaxed in ωB97X-D3(BJ), in PySCF.", "cross_section": "The binary-encounter-Bethe (BEB) model of Kim and Rudd (Phys. Rev. A 50, 3954), a formula with no fitted constant, on the binding and kinetic energies of Hartree–Fock orbitals from PySCF 2.15.1. Those are in def2-TZVP. The level with the largest share (100%) of the orbital that ωB97X-D3(BJ)'s ion lacks is moved to ωB97M-V's vertical ionisation energy, as is any that lies above that, and the others keep Hartree–Fock's energies, which are often too deep. The rates depend strongly on those levels, so they're rougher than the peak. It's the total over all the ions that a collision gives, but leaves out excitation followed by autoionisation. Orbitals of like energies are listed together. Atoms beyond Ne have that basis uncontracted, and SBKJC core potentials, after Huo and Kim (Chem. Phys. Lett. 319, 576). Ionisation from those cores is left out.", "on_G₀W₀'s_levels": "The same sum, on ωB97X-D3(BJ)'s orbitals in that basis, with their binding energies from PySCF's G₀W₀ (density-fitted, by analytic continuation), and with no level moved. Each estimates a band of the photoelectron spectrum, without spin–orbit coupling, though beyond about 20 eV a real band often breaks up into satellites. Levels that DFT puts deeper than 40 eV only keep DFT's energies, and are marked so. A level's make-up is Löwdin's, in the free atoms' orbitals.", "dipole_and_polarisability": "ωB97M-V without its VV10 term, in PySCF, with all electrons in x2c-TZVPPall and diffuse functions. The polarisability is the electronic part alone, from the dipole in small static fields."}, "checks_against_measurements": ["On 1 measured peak cross section of a transition metal's compound, BEB on Hartree–Fock's levels is off by 0.30 Å² (2.0%), but that is too few to judge. BEB on G₀W₀'s levels is off by 9.7%.", "The rates, and the cross sections away from the peak, aren't checked.", "On 23 measured first photoelectron bands of transition metals' compounds (mostly closed shells), G₀W₀ is off by a mean of 0.25 eV (2.6%) and at most 0.7 eV, which passes the limit of 5% that was set beforehand. Their deeper levels aren't checked.", "On 16 measured polarisabilities (of hydrides, halides, three metallocenes and OsO4), ωB97M-V is off by a mean of 0.31 Å³ (3.6%), which passes the limit of 6% that was set beforehand, as do its trends. It had no case like this one, so this counts as unchecked."], "vertical_ionisation_energy_eV": {"ωB97M-V": 9.14, "PBE0-D3(BJ)": 8.78, "r²SCAN-D4": 8.57, "B2GP-PLYP-D3(BJ)": 8.96, "CCSD(T)": 9.13}, "Hartree–Fock_orbitals_[binding_eV,kinetic_eV,electrons]": [[9.7, 15.0, 2, "moved to the ionisation energy"], [10.4, 13.7, 2], [10.5, 36.5, 2], [13.8, 41.8, 2], [16.8, 34.4, 2], [29.2, 49.7, 2], [35.8, 36.2, 6], [60.9, 24.4, 2], [422.1, 601.9, 2]], "BEB_cross_section_Å²": {"10 eV": 0.21, "12 eV": 1.16, "15 eV": 2.66, "20 eV": 4.7, "30 eV": 6.91, "50 eV": 8.36, "70 eV": 8.49, "100 eV": 8.03, "200 eV": 6.17, "500 eV": 3.55, "1000 eV": 2.14}, "its_peak": {"eV": 64, "Å²": 8.51}, "BEB_rate_coefficient_for_Maxwellian_electrons_m³_per_s": {"kT = 2 eV": {"value": 5.1e-16, "with_the_methods'_highest_and_lowest_ionisation_energies": [5.1e-16, 6.5e-16]}, "kT = 3 eV": {"value": 3.4e-15, "with_the_methods'_highest_and_lowest_ionisation_energies": [3.4e-15, 4.1e-15]}, "kT = 5 eV": {"value": 1.8e-14, "with_the_methods'_highest_and_lowest_ionisation_energies": [1.8e-14, 2e-14]}, "kT = 10 eV": {"value": 7.6e-14, "with_the_methods'_highest_and_lowest_ionisation_energies": [7.6e-14, 8.1e-14]}}, "on_G₀W₀'s_levels": {"G₀W₀_levels_[binding_eV,kinetic_eV,electrons,make-up]": [[9.1, 15.7, 2, "76% H 1s"], [9.8, 14.5, 2, "60% H 1s, 21% Y 5s"], [9.8, 37.5, 2, "87% N 2p"], [12.6, 42.6, 2, "70% N 2p"], [15.9, 35.2, 2, "64% N 2p, 32% H 1s"], [25.5, 50.5, 2, "59% N 2s, 29% H 1s"], [32.5, 35.9, 4, "96% Y 4p"], [33.1, 36.6, 2, "100% Y 4p"], [54.0, 24.5, 2, "98% Y 4s", "DFT's"], [391.1, 601.4, 2, "100% N 1s", "DFT's"]], "BEB_cross_section_Å²": {"10 eV": 0.269, "12 eV": 1.43, "15 eV": 3.09, "20 eV": 5.26, "30 eV": 7.57, "50 eV": 9.13, "70 eV": 9.25, "100 eV": 8.72, "200 eV": 6.68, "500 eV": 3.83, "1000 eV": 2.3}, "its_peak": {"eV": 62, "Å²": 9.28}, "BEB_rate_coefficient_for_Maxwellian_electrons_m³_per_s": {"kT = 2 eV": 6.2e-16, "kT = 3 eV": 4e-15, "kT = 5 eV": 2.1e-14, "kT = 10 eV": 8.4e-14}, "agreement": "Its first level, at 9.13 eV, is within 1% of ωB97M-V's vertical ionisation energy. Its peak is 9% above that on Hartree–Fock's levels, and its rate at kT = 3 eV is 18% above theirs."}, "in_ωB97M-V": {"dipole_moment_D": 2.14, "mean_polarisability_Å³": 8.84}, "atoms_in_ωB97X-D3(BJ)_Å": "Y 0.000 0.000 0.000; H 0.298 -1.860 -0.712; H 1.337 1.483 -0.257; N -1.787 0.411 1.062; H -2.059 1.299 1.470; H -2.536 -0.242 1.264", "run_times": ["ωB97X-D3(BJ) relaxations of a neutral species, with its vibrations, and its single points in four functionals and with spin–orbit coupling, and its ions at that structure, its Hartree–Fock orbitals and its dipole in small fields, in PySCF (6 atoms): 224 s on 4 vCPUs (AMD EPYC).", "ωB97X-D3(BJ) single points of a neutral and its cation, with the neutral's Hartree–Fock orbitals and G0W0 levels, in PySCF (6 atoms): 15 s on 4 vCPUs (AMD EPYC)."]}